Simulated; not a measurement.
{"formula": "Ba2LaSbO6", "space_group": "R-3", "property": "point defect", "of": {"defect": "La on Ba's site"}, "method": {"name": "DD-RSH-CAM supercell at one k-point, with the atoms held where r²SCAN left them after a search in PBEsol, and corrected for its size", "program": "Our DFT code for the hybrid's energies, with VASP 6.6.1 for the search and the defect's orbitals, our DFT code for the band gap and the permittivities, and pydefect 0.10.1 for the correction", "known_error": "This sort of defect wasn't checked systematically, but donors' levels deeper than 0.1 eV were 0.4 eV from measured ones on average, and anion vacancies' 0.2 eV. Those checks against measurement, and any on this hybrid's levels in the notes, took its energies from VASP, and weren't repeated with our DFT code's, which are used here."}, "notes": ["Charges from +1 to −1 were calculated, in a supercell of 60 atoms whose images lie 10.5 Å apart. There, at one mean-value k-point, away from Γ, VASP relaxed twelve defect structures with PBEsol, and then, with r²SCAN, the best at each charge that the defect held. A relaxation stops, often at its first step in the second functional, once it is predicted to gain under 4 meV more in the first or 8 meV in the second, and that gain is counted. One that runs out of steps may have up to 50 meV left. The size correction (after Kumagai and Oba) uses a static permittivity of 20 to 27 by axis.", "Where La has a partly filled d or f shell, its levels are less sure, since its structures and spins come from semilocal functionals, and a hybrid too can misplace such a shell. Much of the conduction-band bottom lies on La, whose 4f levels r²SCAN misplaces, so the defect's levels are less sure than usual.", "This La has its usual valence at a charge of +1, so at −1 the last electrons may be trapped on the host's atoms beside it. Only the nearest neighbours are listed, so longer bonds may be left out.", "In our tests on nine oxides of Zn, Cd or main-group metals, DD-RSH-CAM's gap was always wider than the measured one, by 0.7 eV on average. So this gap may be too wide, and levels may lie nearer one edge or both than is given.", "The remaining notes are on the crystal's structure and ground state.", "The gap in r²SCAN is typically 20 to 30% too narrow, by our tests."], "caution": "Some of these results are doubtful; see the notes after them.", "structure": {"cell": {"a": 6.14, "c": 14.852}, "sites": [["Ba", "6c", 0, 0, 0.2517], ["La", "3a", 0, 0, 0], ["Sb", "3b", 0, 0, 0.5], ["O", "18f", 0.031, 0.4669, 0.2441]], "relaxed_in": "r²SCAN", "starting_structure": "a calculated one from the Materials Project"}, "values": {"host_band_gap_eV": 7.24, "stable_charges": [1, -1], "transition_levels": [{"charges": "+1/-1", "above_valence_band_eV": 5.36, "below_conduction_band_eV": 1.88}]}, "ground_state": {"method": "r²SCAN", "program": "our DFT code", "energy_above_hull_meV_per_atom": 0, "magnetic_order": "none"}, "notes_on_the_results": {"notes": ["VASP then ran DD-RSH-CAM on four of the defect's structures and on the perfect cell, with the atoms held. Those are the states that were stable in r²SCAN or might become so, with any other spin that lay lowest in PBEsol but that neither of the two could hold, and the hybrid hasn't tested any other charge. The valence-band top is the perfect cell's highest level, moved by r²SCAN's step from its k-point to the true top, and the gap of 7.2 eV is DD-RSH-CAM's by our DFT code. These values leave out spin–orbit coupling, which hardly changes the ground state's gap. DD-RSH-CAM's share of exact exchange falls from 100% at short range to 25% at long range, which is the inverse of the crystal's electronic permittivity, and is half way between at 0.3 Å. Our DFT code then ran each of VASP's DD-RSH-CAM supercells again, with its own PAW files, starting from VASP's spins, and sought no other spin. The hybrid's energies and forces, the potentials for its size corrections and the perfect cell's levels are all our DFT code's. VASP's runs give only the shapes and heights of the defect's orbitals, which decide whether a state counts, and the atoms' shares of the spin.", "As the Fermi level rises through the gap, the defect's charge goes from +1 to −1. (+1/−1) lies 5.36 eV above the valence-band top and 1.88 eV below the conduction-band bottom. It takes more than one electron at once (negative U), and there the charge 0 lies 0.85 eV higher.", "Counting from the valence-band top, the study from r²SCAN's energies, in HSE06's gap of 5.9 eV, has (+1/−1) at 4.37 eV. That puts (+1/−1) 1.48 eV below HSE06's conduction-band bottom. That study's figures are by VASP.", "At a charge of +1, it has 9 O at 2.52 to 3.41 Å, where Ba had 12 O at 2.78 to 3.37 Å (of which 3 O are now 3.35 to 3.40 Å away), and lies 0.3 Å off the site. At a charge of −1, it has 10 O at 2.16 to 3.47 Å, where Ba had 12 O at 2.78 to 3.37 Å (of which 2 O are now 3.44 to 3.54 Å away), and one O atom has moved 1.2 Å towards the defect's site.", "At a charge of −1, DD-RSH-CAM leaves a force of 0.8 eV/Å, net of any in the perfect cell, on an atom, so that state might gain up to some tenths of an eV by relaxing."]}, "run_times": {"this_property": ["Our DFT code, r²SCAN DFPT permittivity and Born charges with their ground state (10 atoms, 4×4×4 k-mesh, further k-points of its own for the field's response): 11 s on 16 vCPUs (AMD EPYC).", "Our DFT code, RPA@r²SCAN dielectric matrix at one q-point with its ground state (10 atoms, 4 k-points, 674 empty bands, 150 eV screening cutoff): 10 s on 16 vCPUs (AMD EPYC).", "Our DFT code, DD-RSH-CAM single point (10 atoms, 3×3×3 k-mesh): 22 s on 16 vCPUs (AMD EPYC).", "Our DFT code, DD-RSH-CAM's screened stand-in single point with band energies (10 atoms, 3×3×3 k-mesh, bands at 1 k-point): 28 s on 16 vCPUs (AMD EPYC).", "Our DFT code, r²SCAN single point (10 atoms, 4×4×4 k-mesh): 7 s on 4 vCPUs (AMD EPYC).", "Our DFT code, HSE06 single point with band energies (10 atoms, 3×3×3 k-mesh, bands at 1 k-point): 16 s on 16 vCPUs (AMD EPYC).", "Our DFT code, r²SCAN single point with band energies (10 atoms, 5×5×5 k-mesh, bands at 4 k-points): 10 s on 4 vCPUs (AMD EPYC).", "Our DFT code, r²SCAN DFPT Γ-point phonons, permittivity and Born charges with their ground state (10 atoms, 4×4×4 k-mesh, further k-points of its own for the field's response): 22 s on 16 vCPUs (AMD EPYC).", "pydefect, finite-size charge corrections, 23 runs: 2 to 3 s each on 4 vCPUs, summing to 57 s.", "Our DFT code, DD-RSH-CAM single point of a supercell, 5 runs (60 atoms, 1 k-point): from 3.0 min to 7.0 min on 4 vCPUs (Intel Xeon), summing to 24 min.", "Its runs, timed or not, include those on the perfect crystal, and the semilocal search for the defect's structures."]}}